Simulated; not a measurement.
{"formula": "Cs4CaMn3Cl12", "space_group": "Im-3m", "property": "altermagnetism and spin splitting", "method": {"name": "r²SCAN+U+rVV10 (U = 1.7 eV on Mn)", "program": "dft", "known_error": "Its classing of a given order agreed with a second analysis for all 137 antiferromagnets in our tests, so it is as sure as the calculated order and structure."}, "notes": ["In the calculated order, spins are opposed in all of the Mn–Mn pairs at 5.16 Å and in none at 7.29 Å. The real crystal's pattern can be another.", "The remaining notes are on the crystal's structure and ground state.", "In our tests on five chlorides and bromides, the gap in r²SCAN with a U was up to 1.5 eV too narrow.", "r²SCAN+U+rVV10 can choose the wrong magnetic order, or give one to a crystal that really has none."], "structure": {"cell": {"a": 10.316}, "sites": [["Cs", "8c", 0.25, 0.25, 0.25], ["Ca", "2a", 0, 0, 0], ["Mn", "6b", 0, 0.5, 0.5], ["Cl", "12d", 0.25, 0, 0.5], ["Cl", "12e", 0.2589, 0, 0]], "relaxed_in": "r²SCAN+U+rVV10 (U = 1.7 eV on Mn)", "starting_structure": "a calculated one from the Alexandria database"}, "values": {"is_altermagnet": false, "largest_spin_moment_within_a_sphere_μB": 4.46}, "ground_state": {"method": "r²SCAN+U+rVV10", "program": "dft", "energy_above_hull_meV_per_atom": 4, "magnetic_order": "antiferromagnetic"}, "notes_on_the_results": {"notes": ["It isn't an altermagnet, since a translation takes one spin's atoms to the other's, which makes the two spins' bands the same at every k-point. None of the orders that were searched is one."]}}